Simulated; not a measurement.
{"formula": "Rb2W2O7", "space_group": "P2_1/c", "property": "effective masses", "method": {"name": "r²SCAN without spin–orbit coupling or phonons, as the bare bands' conductivity masses, averaged over each edge's carriers at 300 K", "program": "The DFT code and BoltzTraP2 26.3.1", "known_error": "In our tests against HSE06 with spin–orbit coupling, r²SCAN's mean masses were 8% off for the electrons of 12 semiconductors and 13% off for the holes of nine, which were mostly too light."}, "notes": ["A carrier's mass is the harmonic mean over directions.", "The distance to the next band is the least at one k-point, among the states within 0.1 eV of the edge.", "Spin–orbit coupling on its heavy atoms can change the masses markedly.", "Values are capped at 50 mₑ. A heavier mass is only rough, and the interpolation's noise can make it far too light.", "Coordinates of k are in the reciprocal axes of the conventional cell.", "The remaining notes are on the crystal's structure and ground state.", "The gap in r²SCAN is typically 20 to 30% too narrow, by our tests."], "caution": "The crystal's structure or ground state is in some doubt; see the notes after the results.", "structure": {"cell": {"a": 3.955, "b": 14.24, "c": 6.049, "beta": 90.43}, "sites": [["Rb", "4e", 0.4874, 0.172, 0.1717], ["W", "4e", 0.0575, 0.5622, 0.7837], ["O", "2a", 0, 0, 0], ["O", "4e", 0.006, 0.5779, 0.0871], ["O", "4e", 0.0054, 0.6794, 0.6948], ["O", "4e", 0.491, 0.0532, 0.7236]], "relaxed_in": "r²SCAN", "starting_structure": "a calculated one from the Materials Project"}, "values": {"electron_mass_mₑ": 1.7, "electron_masses_by_direction_mₑ": {"at 2° from [10−1]": 1.0, "at 26° from [101]": 1.2, "along b": "over 50"}, "electron_density_of_states_mass_mₑ": 3.6, "effective_density_of_conduction_states_at_300_K_per_cm3": 1.7e+20, "conduction_bottom_at": "zone-boundary point k = (0, 0.5, 0.5)", "distance_to_the_next_conduction_band_eV": 0.0, "hole_mass_mₑ": 2.7, "hole_masses_by_direction_mₑ": {"along a": 0.92, "along c": 26, "along b": "over 50"}, "hole_density_of_states_mass_mₑ": 7.7, "effective_density_of_valence_states_at_300_K_per_cm3": 5.4e+20, "valence_top_at": "zone-boundary point k = (0.5, 0.5, −0.5)", "distance_to_the_next_valence_band_eV": 0.0}, "ground_state": {"method": "r²SCAN", "program": "dft", "energy_above_hull_meV_per_atom": 0, "magnetic_order": "none"}, "notes_on_the_results": {"notes": ["Electrons, whose edge lies at the zone-boundary point k = (0, 0.5, 0.5): 1.03 mₑ at 2° from [10−1], 1.19 at 26° from [101] and 2600 along b, with a harmonic mean of 1.66. Their density-of-states mass, with all bands and valleys, is 3.62 mₑ. Two bands meet at the edge.", "Holes, whose edge lies at the zone-boundary point k = (0.5, 0.5, −0.5): 0.92 mₑ along a, 25.5 along c and 2700 along b, with a harmonic mean of 2.65. Their density-of-states mass, with all bands and valleys, is 7.74 mₑ. Two bands meet at the edge.", "The remaining notes are on the crystal's structure and ground state.", "Learned potentials relaxed some other structures of this formula and put them higher, and DFT didn't calculate them, so one may still be lower."]}, "run_times": {"this_property": ["r²SCAN single point with band energies, 5 runs (22 atoms, 24 k-points): from 11 s (bands at 62 k-points) to 37 s (bands at 278 k-points) on 16 vCPUs (AMD EPYC), summing to 2.3 min.", "r²SCAN single point with band energies (22 atoms, 24 k-points, bands at 2 k-points): 16 s on 4 vCPUs (AMD EPYC).", "BoltzTraP2, band interpolation and Boltzmann transport (22 atoms, 8 bands, 560 irreducible k-points): 6 s on 4 vCPUs (AMD EPYC).", "Together these used 39 vCPU-minutes."]}}